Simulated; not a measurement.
{"formula": "Ga4SnSb2Se", "space_group": "I-42m", "property": "electronic permittivity and Born charges", "method": {"name": "HSE06 perturbation theory, with the ions held, on the structure from r²SCAN+rVV10", "program": "dft", "known_error": "In our tests of HSE06 on 19 crystals without moments, the electronic permittivity was typically 2% from the measured one, and at worst 35% too low."}, "notes": ["The structure's stability wasn't tested in HSE06.", "The remaining notes are on the crystal's structure and ground state.", "The ground state's two gaps alone don't show whether spin–orbit coupling has inverted the bands.", "With spin–orbit coupling a gap in r²SCAN+rVV10 is usually too narrow, unless the bands are inverted, so it needn't be nearer the real one than the gap without."], "caution": "Some of these results are doubtful; see the notes after them.", "structure": {"cell": {"a": 6.032, "c": 12.081}, "sites": [["Ga", "8i", 0.2473, 0.2473, 0.3778], ["Sn", "2a", 0, 0, 0], ["Sb", "4d", 0, 0.5, 0.25], ["Se", "2b", 0, 0, 0.5]], "relaxed_in": "r²SCAN+rVV10", "starting_structure": "a calculated one from the Alexandria database"}, "values": {"electronic_permittivity": null, "refractive_index": null, "principal_refractive_indices": null, "birefringence": null, "reflectance_below_the_gap": null, "electronic_polarisability_Å3_per_formula_unit": null, "electronic_permittivity_tensor": null, "born_charges_e": null}, "ground_state": {"method": "r²SCAN+rVV10", "program": "dft", "energy_above_hull_meV_per_atom": 47, "magnetic_order": "none"}, "notes_on_the_results": {"notes": ["The numbers that follow are only as calculated, and are too unsure to count as results. The response to a field didn't converge with the k-points of our usual mesh, and no finer one was run.", "Electronic permittivity ε∞, with the ions held: 12.13 in the plane of a and b and 12.63 along c, with a mean of 12.30. Well below the gap and above the vibrations, the mean gives a refractive index of 3.507, and the birefringence is 0.071, with the higher index for a field along c.", "Born charges in e, as means over directions: Ga +1.88 (principal values +1.41, +1.99 and +2.24), Sn −0.22 (principal values −0.56, −0.56 and +0.46), Sb −1.81 (principal values −2.11, −1.66 and −1.66), Se −3.68.", "Where the gap without exact exchange is narrow or closed, as it is here, HSE06's electronic permittivity can be far off.", "Spin–orbit coupling may invert the bands, and these values, which leave it out, could then be far off.", "The remaining notes are on the crystal's structure and ground state.", "In r²SCAN+rVV10, a gap as narrow as this crystal's is often half the real one, or less."]}, "run_times": {"this_property": ["HSE06 single point (8 atoms, 36 k-points): 20 s on 16 vCPUs (AMD EPYC).", "HSE06 DFPT permittivity and Born charges with their ground state (8 atoms, 36 k-points): 14 min on 16 vCPUs (AMD EPYC).", "Together these used 3.8 vCPU-hours."]}}